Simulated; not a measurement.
{"formula": "Co5NiAl6", "space_group": "Cmmm", "property": "magnetic ground state among collinear orders", "method": {"name": "r²SCAN", "program": "dft", "known_error": "On metals of V to Ni other than oxides and halides in our tests, it told rightly whether a magnet has a net moment or is an antiferromagnet in 82 of 96, made strong magnets' net moments 14% too large on average, and gave moments to 13 of 22 that have no magnetic order. Its competing phases and elements may have used any of our builds. Put on one zero, their energies agreed within 0.13 meV per atom in nine of ten, but about one magnetic run in fifty ended in another state."}, "notes": ["The moments are spins alone, and a site's is that within a sphere whose radius is about 0.4 of its atom's shortest bond.", "A label such as Co1 counts that element's sites, in the structure's order.", "Moments that are too large can reverse the polarisation's sign, as they do in iron.", "r²SCAN puts the magnetic metals Cr, Fe and Co too low in energy beside many of their compounds, so one that has been made can seem unstable, most of all where that element is among its competing phases.", "In our tests r²SCAN made most magnetic metals' net moments too large, a few by over half. A weak moment can be several times too large, and even a large one may not be real."], "caution": "Some of these results are doubtful; see the notes after them.", "values": {"magnetic_order": "ferrimagnetic", "kind_of_order_is_decided_in_this_method": true, "net_moment_μB_per_formula_unit": 0.07, "magnetisation_T": 0.006, "site_moments_μB": {"Co1": -0.87, "Co2": -0.53, "Co3": 0.89, "Ni": 0.15}, "spin_polarisation_at_fermi_level_percent": -10, "list_of_orders": [{"order": "spins opposed in all of the Co2–Co3 pairs at 2.85 Å and none of the Co3–Co3 pairs at 2.86 Å (0.1 μB on Ni)", "energy_meV_per_magnetic_atom": -17.6}, {"order": "spins opposed in half of the Co3–Ni pairs at 2.82 Å, none of the Co1–Ni pairs at 2.85 Å, none of the Co2–Co3 pairs at 2.85 Å and half of the Co3–Co3 pairs at 2.86 Å", "energy_meV_per_magnetic_atom": -12.1}, {"order": "parallel spins (0.7 μB on only 3/5 of the Co and 0.3 μB on Ni)", "energy_meV_per_magnetic_atom": 0}]}, "structure": {"cell": {"a": 4.046, "b": 12.139, "c": 5.62}, "sites": [["Co", "2a", 0, 0, 0], ["Co", "4i", 0, 0.3339, 0], ["Co", "4j", 0, 0.3351, 0.5], ["Ni", "2d", 0, 0, 0.5], ["Al", "4l", 0, 0.5, 0.2459], ["Al", "8n", 0, 0.1681, 0.2477]], "relaxed_in": "r²SCAN", "starting_structure": "a calculated one from the Alexandria database"}, "ground_state": {"method": "r²SCAN", "program": "dft", "energy_above_hull_meV_per_atom": 1}, "notes_on_the_results": {"notes": ["By their coarse meshes of k-points, the list's energies can be several meV off.", "The polarisation is averaged over about 0.1 eV, and is negative since it favours the minority spin.", "Spins are opposed in all of the Co2–Co3 pairs at 2.81 Å and in none of the Co1–Co2 pairs at 2.86 Å.", "This is the lowest state found from 21 collinear starts. The list's distances and energies, per Co, are from rougher runs with fewer k-points, on the structure relaxed from parallel spins. The order that ends lowest has none of Co3–Ni at 2.82 Å, all of Co1–Ni at 2.85 Å, all of Co2–Co3 at 2.85 Å and none of Co3–Co3 at 2.86 Å opposed. With the two compared states relaxed and with the full k-points, the lowest of them no longer lies lower. The list leaves out further states, from +3.0 up."]}}